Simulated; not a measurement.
{"formula": "LiAlAs2O7", "space_group": "C2", "property": "second-order optical susceptibility", "method": {"name": "r²SCAN perturbation theory to third order, for the electrons at low frequency with the ions held", "program": "The DFT code, with our own scripts for the figures over directions", "known_error": "In our tests on 17 crystals with gaps over 1.5 eV in r²SCAN, a main entry was typically 15% from the one measured with infrared light and at worst 3 times it, in NaNO₂, and small entries were far rougher."}, "notes": ["The response has local fields but no excitons, and keeps r²SCAN's own gap, which is about 4.3 eV on its k-mesh, though a mesh can miss the band edges.", "d is half of χ⁽²⁾, in Voigt's notation with x along a, y along b and z normal to both. Symmetry, and Kleinman's at low frequency, gives the entries that aren't listed, and all change sign in the inverted crystal.", "A powder's d is Kurtz and Perry's root mean square over orientations, which ignores phase matching. The largest d is a size, without its sign.", "Miller's ratio is the powder's d over the cube of the mean linear susceptibility.", "The remaining notes are on the crystal's structure and ground state.", "The gap in r²SCAN is typically 20 to 30% too narrow, by our tests."], "structure": {"cell": {"a": 6.595, "b": 8.008, "c": 4.642, "beta": 104.28}, "sites": [["Li", "2a", 0, 0, 0], ["Al", "2a", 0, 0.3749, 0], ["As", "4c", 0.2142, 0.7175, 0.406], ["O", "2b", 0, 0.8115, 0.5], ["O", "4c", 0.1056, 0.1972, 0.2706], ["O", "4c", 0.1487, 0.5302, 0.2641], ["O", "4c", 0.2459, 0.3583, 0.8418]], "relaxed_in": "r²SCAN", "starting_structure": "a calculated one from the Materials Project"}, "values": {"powder_d_pm_per_V": 1.21, "largest_d_with_pump_and_harmonic_polarised_alike_pm_per_V": 1.94, "light_polarised_for_that_d": "at θ = 53° from z and φ = 136° from x", "d_pm_per_V": {"d23": 1.2, "d16": 1.16, "d14": -0.57, "d22": -0.49}, "refractive_indices_for_light_polarised": {"along b": 1.746, "at θ = 23° from z and φ = 0° from x": 1.747, "at θ = 67° from z and φ = 180° from x": 1.768}, "miller_ratio_pm_per_V": 0.136}, "ground_state": {"method": "r²SCAN", "program": "dft", "energy_above_hull_meV_per_atom": 0, "magnetic_order": "none"}, "run_times": {"this_property": ["r²SCAN DFPT Raman tensors and χ⁽²⁾ with their ground state (11 atoms, 36 k-points, 5×5×5 k-mesh for the density and further k-points of its own for the field's response): 22 s on 16 vCPUs (AMD EPYC)."]}}